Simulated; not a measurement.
{"formula": "ZnScInSe3", "space_group": "P2_1/m", "property": "spin–orbit splittings at the band edges", "method": {"name": "r²SCAN with spin–orbit coupling", "program": "dft", "known_error": "In our tests on 11 semiconductors with no atom heavier than tellurium, r²SCAN's split-off energies were typically 5% under the measured ones (in Carrier and Wei, arXiv:cond-mat/0403409), while its gaps are usually too narrow, and its spin splittings have had only one test against measurement (Sakano et al., arXiv:1205.3005)."}, "notes": ["The bands, and so the gap, were made self-consistent with spin–orbit coupling, with no atom moved.", "The crystal has an inversion, which with time reversal keeps every level twofold, so no band's spins are split.", "Coordinates of k are in the reciprocal axes of the conventional cell."], "caution": "The crystal's structure or ground state is in some doubt; see the notes after the results.", "values": {"r²SCAN_gap_without_the_coupling_eV": 1.04, "r²SCAN_gap_with_the_coupling_eV": 1.02, "valence_top_at": "near k = (0.42, 0, −0.25)", "conduction_bottom_at": "near k = (0, 0.47, 0)", "valence_spin_splitting_meV": 0, "valence_spin_splitting_coefficient_α_eV_Å": 0, "conduction_spin_splitting_meV": 0, "conduction_spin_splitting_coefficient_α_eV_Å": 0}, "structure": {"cell": {"a": 7.894, "b": 3.909, "c": 10.412, "beta": 110.56}, "sites": [["Zn", "2e", 0.0724, 0.25, 0.1125], ["Sc", "2e", 0.6897, 0.25, 0.639], ["In", "2e", 0.2856, 0.25, 0.7892], ["Se", "2e", 0.0653, 0.25, 0.3425], ["Se", "2e", 0.5554, 0.25, 0.3678], ["Se", "2e", 0.7619, 0.25, 0.9283]], "relaxed_in": "r²SCAN+rVV10", "starting_structure": "a calculated one from the Open Quantum Materials Database"}, "ground_state": {"method": "r²SCAN+rVV10", "program": "dft", "energy_above_hull_meV_per_atom": 85, "magnetic_order": "none"}, "notes_on_the_results": {"notes": ["Without the coupling, neither edge is a threefold level that lies clear of the other bands, so no split-off energy is given.", "The remaining notes are on the crystal's structure and ground state.", "At its size, the gap in r²SCAN+rVV10 is typically 20 to 40% too narrow, by our tests, and can be under half the real one."]}, "run_times": {"this_property": ["r²SCAN single point, 2 runs (12 atoms): 14 s (36 k-points) and 41 s (140 k-points) on 4 vCPUs (Intel Xeon).", "r²SCAN single point with band energies, 2 runs (12 atoms, 36 k-points): 6 s (bands at 53 k-points) and 20 s (bands at 90 k-points) on 16 vCPUs.", "r²SCAN single point with band energies (12 atoms, 36 k-points, bands at 34 k-points): 20 s on 4 vCPUs (Intel Xeon).", "r²SCAN+SOC single point with band energies (12 atoms, 36 k-points, with a search for the band edges over many further k-points): 10 s on 16 vCPUs (AMD EPYC).", "Together these used 15 vCPU-minutes."]}}